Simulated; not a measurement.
{"formula": "Y2RhAgC", "space_group": "P4/mmm", "property": "orbital make-up of the electronic states", "method": {"name": "r²SCAN, with Löwdin's projections of the states", "program": "our DFT code", "known_error": "In our tests on 61 crystals, our DFT code and VASP agreed within 0.05 eV on a centre and 1 point on a share nine times in ten, but another choice of orbitals often changes a share by 10 to 60% of itself, and typically moves a centre by 0.1 eV, or by 0.3 for an early metal's d and 0.7 for a metal's p."}, "notes": ["Our DFT code projects the states on free atoms' orbitals, made orthogonal by Löwdin's method, and our own script averages over energy, so counts and shares are approximate.", "A shell's centre is the mean energy of the middle 80% of its filled states, over all its element's atoms, and its marks are the means around their 10% and 90% points. Its count includes its share of the bonds, so a formally empty shell has one too.", "Energies are from the Fermi level, and states are counted down to −12 eV, or −17 for Y 4d and C 2p. A shell may have gaps between its marks, so its centre is a mean and needn't be a level. Weight in a distant band can pull a mark far out, and the centre too.", "Densities of states are of both spins, and are converged to about 5%, except beside narrow peaks and in dips. Those at the Fermi level are averaged over about 0.1 eV, so beside a steep edge they take in its tail.", "The rest of the states lies in shells that aren't named, such as most elements' outer s, or in no orbital, as between the atoms. Most metals' empty p shells aren't projected on, so their neighbours' counts and shares take in part of that weight.", "The d shell of Y is wide enough to take in part of the neighbours' states, so its weight in the filled states and at the Fermi level can be too high."], "structure": {"cell": {"a": 5.003, "c": 3.86}, "sites": [["Y", "2e", 0, 0.5, 0.5], ["Rh", "1a", 0, 0, 0], ["Ag", "1c", 0.5, 0.5, 0], ["C", "1b", 0, 0, 0.5]], "relaxed_in": "r²SCAN", "starting_structure": "a calculated one from the Alexandria database"}, "values": {"filled_shells": {"Y 4d": {"electrons_per_atom": 2.0, "centre_eV": -2.48, "lower_mark_eV": -6.5, "upper_mark_eV": -0.5}, "Rh 4d": {"electrons_per_atom": 8.0, "centre_eV": -3.15, "lower_mark_eV": -5.5, "upper_mark_eV": -1.6}, "Ag 4d": {"electrons_per_atom": 9.8, "centre_eV": -5.15, "lower_mark_eV": -5.4, "upper_mark_eV": -4.7}, "C 2p": {"electrons_per_atom": 3.3, "centre_eV": -3.67, "lower_mark_eV": -5.9, "upper_mark_eV": -1.2}}, "states_at_the_fermi_level_per_eV_per_atom": 0.28, "mean_states_per_eV_per_atom_in_ranges_from_the_fermi_level": {"−1.5 to 0 eV": 0.44, "−0.3 to 0 eV": 0.32, "0 to 0.3 eV": 0.32, "0 to 1.5 eV": 0.66}, "shares_at_the_fermi_level_percent": {"Y 4d": 50, "Rh 4d": 16, "C 2p": 6, "Ag 4d": 2, "the rest": 26}, "states_at_the_fermi_level_per_eV_per_atom_of_its_element": {"Y 4d": 0.36, "Rh 4d": 0.23, "Ag 4d": 0.025, "C 2p": 0.088}}, "ground_state": {"method": "r²SCAN", "program": "our DFT code", "energy_above_hull_meV_per_atom": 45, "magnetic_order": "none"}, "notes_on_the_results": {"notes": ["Within 1.5 eV of the Fermi level the density of states, per eV and atom and averaged over about 0.1 eV, is highest (0.95) at +1.15 eV. Within 1.5 eV of the Fermi level it is lowest (0.26) at +0.05 eV."]}, "run_times": {"this_property": ["Our DFT code, r²SCAN single point with density of states (5 atoms, 441 k-points, 2,873-point k-mesh for the density of states): 21 s on 4 vCPUs (AMD EPYC)."]}}